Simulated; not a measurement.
{"formula": "Ti3NbN4", "space_group": "Pm-3m", "property": "phonon spectrum", "method": {"name": "harmonic phonons by finite displacements in r²SCAN", "program": "The DFT code for the forces and phonopy 4.13 for the interpolation, with our own scripts for the force constants and sums", "known_error": "In our tests on crystals that r²SCAN makes metals without moments, the entropy at 298 K was typically 2% from the measured one and at worst 13% too low (13 crystals), the highest optical frequency at Γ, without any longitudinal shift, typically 4% and at worst 14% (14), and the zone's boundary wasn't tested."}, "notes": ["The force constants are from frozen waves at 5 distinct wavevectors, on a superlattice that is at least 12 Å across.", "The electrons are smeared by 0.15 eV, which weakens any anomaly that comes from the Fermi surface.", "The sums over the modes are given whether or not the crystal survives to each temperature, and leave out anharmonicity, thermal expansion and the electrons' part.", "The k-points can move a metal's low modes far: in our tests a denser mesh raised one by half in one metal, and made a large imaginary one real in another.", "An instability that the Fermi surface causes between the calculated wavevectors could be missed, as could a weak one to a uniform strain.", "The Debye temperature is that of a Debye spectrum with the same mean frequency, and can lie far from the usual one, which rests on the sound waves.", "The dispersion's lines are in the reciprocal axes of the conventional cell, and run from Γ up to the wave that doubles the primitive cell. A point with * is interpolated, which is least sure for the lowest branches, and can make a real mode imaginary."], "structure": {"cell": {"a": 4.285}, "sites": [["Ti", "3c", 0, 0.5, 0.5], ["Nb", "1a", 0, 0, 0], ["N", "1b", 0.5, 0.5, 0.5], ["N", "3d", 0.5, 0, 0]], "relaxed_in": "r²SCAN", "starting_structure": "an ordered model of a disordered alloy, made by putting other elements into a structure from the Materials Project or the Crystallography Open Database and relaxing it with the learned potential PET-OMat"}, "values": {"has_imaginary_modes": false, "highest_frequency_cm-1": 645, "optical_frequencies_at_gamma_cm-1": [195, 195, 195, 233, 233, 233, 263, 263, 263, 486, 486, 486, 508, 508, 508, 516, 516, 516, 571, 571, 571], "frequencies_at_zone_boundary_cm-1": {"M": [120, 150, 150, 181, 186, 186, 186, 201, 210, 242, 242, 242, 478, 478, 479, 505, 507, 507, 521, 542, 542, 548, 631, 638], "R": [148, 148, 148, 163, 163, 169, 169, 169, 212, 212, 212, 239, 497, 497, 497, 510, 510, 510, 549, 549, 549, 627, 627, 630], "X": [155, 155, 182, 190, 190, 203, 208, 232, 232, 234, 264, 264, 487, 487, 496, 496, 500, 500, 517, 530, 532, 559, 559, 645]}, "dispersion_cm-1": {"(ζ, 0, 0)": {"ζ = 0": [0, 0, 0, 195, 195, 195, 233, 233, 233, 263, 263, 263, 486, 486, 486, 508, 508, 508, 516, 516, 516, 571, 571, 571], "ζ = 1/8*": [69, 69, 92, 184, 192, 192, 224, 237, 237, 251, 261, 261, 488, 488, 495, 508, 508, 514, 515, 515, 522, 569, 569, 584], "ζ = 1/4*": [121, 121, 157, 178, 182, 182, 207, 224, 240, 240, 264, 264, 489, 489, 504, 504, 509, 509, 509, 525, 531, 566, 566, 614], "ζ = 3/8*": [147, 147, 174, 184, 184, 200, 201, 224, 234, 234, 267, 267, 488, 488, 498, 498, 503, 503, 515, 530, 534, 562, 562, 638], "ζ = 1/2": [155, 155, 182, 190, 190, 203, 208, 232, 232, 234, 264, 264, 487, 487, 496, 496, 500, 500, 517, 530, 532, 559, 559, 645]}, "(ζ, ζ, 0)": {"ζ = 0": [0, 0, 0, 195, 195, 195, 233, 233, 233, 263, 263, 263, 486, 486, 486, 508, 508, 508, 516, 516, 516, 571, 571, 571], "ζ = 1/8*": [79, 98, 134, 174, 185, 190, 221, 232, 239, 244, 255, 260, 489, 495, 498, 507, 512, 514, 514, 519, 521, 567, 582, 583], "ζ = 1/4*": [125, 141, 144, 162, 189, 193, 200, 215, 225, 240, 247, 257, 490, 499, 500, 505, 510, 521, 522, 527, 530, 561, 610, 612], "ζ = 3/8*": [139, 140, 150, 162, 169, 184, 201, 209, 228, 229, 246, 250, 482, 486, 486, 505, 510, 517, 522, 538, 539, 553, 627, 633], "ζ = 1/2": [120, 150, 150, 181, 186, 186, 186, 201, 210, 242, 242, 242, 478, 478, 479, 505, 507, 507, 521, 542, 542, 548, 631, 638]}, "(ζ, ζ, ζ)": {"ζ = 0": [0, 0, 0, 195, 195, 195, 233, 233, 233, 263, 263, 263, 486, 486, 486, 508, 508, 508, 516, 516, 516, 571, 571, 571], "ζ = 1/8*": [101, 101, 162, 171, 171, 191, 217, 233, 233, 243, 243, 259, 496, 496, 500, 513, 513, 513, 514, 519, 519, 581, 582, 582], "ζ = 1/4": [105, 105, 138, 162, 162, 178, 199, 199, 224, 224, 250, 267, 506, 506, 506, 516, 516, 520, 522, 529, 529, 608, 609, 609], "ζ = 3/8*": [127, 127, 136, 160, 169, 169, 171, 171, 206, 206, 232, 257, 500, 503, 503, 512, 512, 516, 540, 542, 542, 625, 625, 625], "ζ = 1/2": [148, 148, 148, 163, 163, 169, 169, 169, 212, 212, 212, 239, 497, 497, 497, 510, 510, 510, 549, 549, 549, 627, 627, 630]}}, "density_of_states": {"bin_width_cm-1": 40, "percent_of_modes": [0, 0, 1, 11, 16, 14, 8, 0, 0, 0, 0, 0, 26, 12, 5, 6, 1]}, "mean_frequency_cm-1": 363, "mean_frequency_by_element_cm-1": {"Ti": 221, "Nb": 175, "N": 517}, "debye_temperature_of_the_mean_frequency_K": 697, "widest_gap_cm-1": 206, "branch_groups": [{"branches": 12, "range_cm-1": [0, 272], "kinetic_energy_percent": {"Ti": 71, "Nb": 24}}, {"branches": 12, "range_cm-1": [478, 645], "kinetic_energy_percent": {"N": 95}}], "zero_point_energy_meV_per_atom": 67.5, "vibrational_free_energy_meV_per_atom": {"50 K": 67, "100 K": 66, "200 K": 59, "298 K": 44, "600 K": -37, "1000 K": -201}, "vibrational_entropy_J_per_K_mol_atoms": {"50 K": 0.5, "100 K": 3.6, "200 K": 11.1, "298 K": 17.9, "600 K": 32.8, "1000 K": 45.0}, "isochoric_heat_capacity_J_per_K_mol_atoms": {"50 K": 1.9, "100 K": 7.3, "200 K": 14.8, "298 K": 19.0, "600 K": 23.1, "1000 K": 24.3}, "isochoric_specific_heat_at_298_K_J_per_g_K": 0.518, "mean_on_site_force_constant_N_per_m": {"Ti": 155, "Nb": 217, "N": 227}, "rms_displacement_along_one_axis_at_298_K_Å": {"Ti": 0.064, "Nb": 0.059, "N": 0.059}, "rms_displacement_along_one_axis_at_0_K_Å": {"Ti": 0.042, "Nb": 0.034, "N": 0.05}}, "ground_state": {"method": "r²SCAN", "program": "dft", "energy_above_hull_meV_per_atom": 61, "magnetic_order": "none"}, "notes_on_the_results": {"notes": ["The zone's boundary is listed only where a wave doubles the cell. The softest mode there has 100% of its kinetic energy on Ti. Ti moves furthest."]}, "run_times": {"this_property": ["r²SCAN single point (8 atoms, 1,024 k-points): 6 s on 4 vCPUs (AMD EPYC).", "r²SCAN single point, 14 runs: from 17 s (8 atoms, 1,024 k-points) to 89 s (32 atoms, 256 k-points) on 16 vCPUs (AMD EPYC), summing to 9.2 min.", "phonopy, phonon spectrum and thermal properties from given force constants (8 atoms): 1 s on 4 vCPUs (Intel Xeon).", "phonopy, phonon density of states from given force constants (8 atoms): 1 s on 4 vCPUs (Intel Xeon).", "phonopy, phonon dispersion from given force constants (8 atoms): 2 s on 4 vCPUs (Intel Xeon).", "Together these used 2.5 vCPU-hours."]}}